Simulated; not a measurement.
{"material": "amorphous Co₅₅B₃₀W₁₅", "nominal_atomic_percent": {"B": 30.0, "Co": 55.0, "W": 15.0}, "how_its_cells_were_made": "The learned potential PET-OMat-S 1.0 cooled 4 melts of about 100 atoms (starting temperature 3600 to 4100 K) at 100 to 110 K/ps, with its pressure corrected to DFT's, to 45% of their starting temperature, and then to 300 K in a few ps. VASP, in r²SCAN at one k-point, with collinear spin from a ferromagnetic start, then relaxed each glass's atoms and volume at 0 K. So fast a quench leaves more disorder than a real glass has, and the composition may really crystallise or unmix.", "cell": "Number 2 of 3. One cell's values scatter about the glass's.", "atoms_in_the_cell": {"B": 30, "Co": 54, "W": 15}, "structure": {"method": "A learned potential's quench, relaxed in r²SCAN by VASP.", "cubic_cell_side_angstrom": 9.916, "positions_angstrom": {"B": [[2.97, 5.91, 8.52], [5.6, 8.26, 4.52], [5.54, 4.61, 2.33], [5.26, 0.79, 2.3], [8.17, 4.62, 7.22], [3.59, 0.83, 5.63], [7.3, 3.12, 7.52], [3.47, 9.76, 9.53], [9.61, 5.81, 3.74], [8.73, 8.37, 5.61], [6.39, 6.87, 9.63], [3.45, 7.42, 1.65], [7.43, 1.0, 3.72], [2.74, 2.58, 1.86], [5.92, 2.51, 8.55], [6.17, 6.53, 4.27], [2.67, 3.89, 4.8], [9.91, 4.7, 6.87], [1.24, 9.11, 3.6], [0.52, 8.65, 0.54], [8.07, 5.89, 0.52], [3.1, 3.65, 0.52], [8.38, 0.02, 2.43], [8.84, 1.77, 5.01], [1.09, 9.57, 7.62], [4.29, 8.84, 8.29], [7.95, 0.41, 9.41], [3.07, 5.59, 4.26], [8.76, 6.54, 2.18], [5.03, 2.29, 5.26]], "Co": [[2.98, 0.31, 7.52], [4.88, 6.84, 8.03], [2.79, 7.72, 4.35], [1.36, 3.53, 3.22], [1.83, 5.09, 0.21], [3.3, 2.7, 6.39], [7.29, 4.14, 1.35], [5.37, 3.56, 6.91], [0.06, 6.76, 0.28], [6.95, 0.86, 1.27], [9.44, 0.32, 6.48], [4.57, 6.71, 5.53], [6.62, 6.52, 1.91], [0.23, 7.9, 6.92], [1.29, 1.22, 2.68], [7.99, 7.45, 3.88], [7.58, 1.15, 7.62], [9.44, 3.81, 4.61], [6.22, 2.58, 3.03], [2.96, 2.06, 9.14], [6.62, 5.33, 6.2], [2.14, 8.84, 1.83], [9.66, 4.76, 1.85], [1.04, 2.73, 0.71], [4.47, 6.44, 3.04], [6.67, 9.03, 2.91], [9.15, 2.87, 6.76], [5.37, 0.6, 4.34], [1.27, 5.41, 5.25], [3.44, 4.39, 2.38], [9.37, 0.05, 4.11], [0.41, 7.55, 4.55], [9.38, 9.02, 8.77], [1.53, 3.59, 7.73], [7.09, 2.7, 5.33], [3.63, 2.33, 3.71], [7.21, 9.78, 5.53], [4.4, 8.8, 2.9], [8.89, 6.06, 5.77], [2.73, 7.62, 9.59], [3.9, 4.14, 8.62], [2.97, 0.16, 3.86], [9.44, 0.63, 0.87], [1.02, 6.01, 7.99], [7.72, 2.43, 9.63], [6.82, 7.56, 6.07], [9.76, 8.34, 2.35], [3.51, 0.79, 1.38], [3.25, 5.14, 6.58], [5.19, 0.79, 9.24], [1.6, 0.12, 9.67], [4.69, 8.96, 6.22], [1.53, 9.44, 5.59], [5.35, 1.16, 6.88]], "W": [[8.82, 2.44, 2.53], [8.24, 6.7, 8.19], [5.14, 8.53, 0.61], [5.18, 2.81, 0.8], [7.51, 4.87, 3.68], [6.65, 8.83, 8.14], [1.25, 1.93, 5.28], [0.15, 1.62, 8.53], [2.62, 7.65, 6.91], [9.33, 4.28, 9.28], [1.64, 6.31, 2.54], [7.92, 8.33, 0.72], [4.46, 5.76, 0.54], [6.49, 4.69, 8.93], [4.96, 4.37, 4.56]]}}, "density": {"method": "The volume that VASP's r²SCAN gave after the learned potential's quench.", "known_error": "Against 31 measured amorphous metals it was 3% high on average, and its root-mean-square error in a change was 9%.", "g_per_cm3": 10.7}}